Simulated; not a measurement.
{"formula": "AgHg2BS4", "space_group": "Pmn2_1", "property": "surface energy and band edges", "of": {"face": "(1 0 0)", "terminations": ["S, with Hg at 0.27 Å beneath it as cut", "AgBS2, with S at 1.63 Å beneath it as cut"]}, "method": {"name": "r²SCAN on a slab, with HSE06 for the band edges that are marked so", "program": "dft", "known_error": "In our tests on ten faces, ionisation energies were on average 0.4 eV off in HSE06 and 0.8 in r²SCAN, and up to 1.1 and 1.7 too low (MgO), and seven faces' affinities 0.3 and 0.4 eV off on average, and up to 0.9 and 1.2; the surface energy is untested."}, "notes": ["The cut breaks 4.7 Hg–S (2.54 to 2.58 Å), 2.3 Ag–S (2.60 Å) and 2.3 B–S (1.94 Å) bonds per nm², for the two new faces together.", "The slab's two sides differ, so its energy and stress are their means, and any pair of numbers is in the order of the terminations.", "The slab is bare and stoichiometric. A learned potential (PET-OMat) chose its cut and starting positions, from which r²SCAN relaxed it, with its middle held. A reconstruction may have been missed.", "The values leave out spin–orbit coupling.", "The remaining notes are on the crystal's structure and ground state.", "r²SCAN puts Cu's and Ag's filled d levels too high, so such a compound's gap is typically 0.6 to 1.1 eV too narrow, and can close."], "values": {"mean_surface_energy_J_per_m2": 0.21, "ionisation_energy_eV": [5.92, 5.93], "electron_affinity_eV": [4.94, 4.95], "ionisation_energy_hse06_eV": [6.33, 6.34], "electron_affinity_hse06_eV": [4.68, 4.7], "mean_tensile_surface_stress_averaged_over_directions_N_per_m": 0.3, "outer_atoms_move_out_from_slab_middle_A": [{"S": 0.22}, {"Ag": -0.48, "B": -0.5, "S": 0.16}]}, "structure": {"cell": {"a": 7.796, "b": 6.621, "c": 6.456}, "sites": [["Ag", "2a", 0, 0.148, 0], ["Hg", "4b", 0.2432, 0.2992, 0.4694], ["B", "2a", 0, 0.8108, 0.4944], ["S", "2a", 0, 0.0816, 0.6084], ["S", "2a", 0, 0.8099, 0.1947], ["S", "4b", 0.2088, 0.6784, 0.5848]], "relaxed_in": "r²SCAN", "starting_structure": "a calculated one from the Alexandria database", "slab": {"atoms": 48, "thickness_A": 23.4, "surface_cell": {"a": 6.46, "b": 6.62, "gamma": 90.0}}}, "ground_state": {"method": "r²SCAN", "program": "dft", "energy_above_hull_meV_per_atom": 29, "magnetic_order": "none"}, "run_times": {"this_property": ["The learned potential PET-OMat, first guess at the structure, which DFT may not use (16 atoms): 12 s on 4 vCPUs (Intel Xeon).", "The learned potential PET-OMat, screening and relaxations of candidate slabs, 3 runs (at most 128 atoms): from 1.9 min (1 face) to 8.4 min (13 faces) on 16 vCPUs, summing to 13 min.", "r²SCAN relaxation in a fixed cell (48 atoms, 12 k-points, cell with vacuum, 14 steps): 9.3 min on 4 vCPUs (Intel Xeon Platinum 8259CL).", "r²SCAN relaxation in a fixed cell, 2 runs (cell with vacuum): 33 s (32 atoms, 16 k-points, 5 steps) and 61 s (48 atoms, 12 k-points, 8 steps) on 16 vCPUs (AMD EPYC).", "r²SCAN single point, 5 runs: from 19 s (16 atoms, 5×5×5 k-mesh) to 1.9 min (48 atoms, 15 k-points, cell with vacuum) on 4 vCPUs, summing to 4.6 min.", "r²SCAN single point (32 atoms, 25 k-points, cell with vacuum): 28 s on 16 vCPUs (AMD EPYC).", "r²SCAN relaxation in a fixed cell, 7 runs (cell with vacuum): from 32 s (32 atoms, 12 k-points, 7 steps) to 2.0 min (64 atoms, 12 k-points, 10 steps) on 16 vCPUs (AMD EPYC), summing to 7.2 min.", "r²SCAN single point, 15 runs: from 14 s (32 atoms, 9 k-points, cell with vacuum) to 6.1 min (96 atoms, 45 k-points, cell with vacuum) on 16 vCPUs (AMD EPYC), summing to 16 min.", "r²SCAN single point, 2 runs (32 atoms, 9 k-points, cell with vacuum): 34 to 40 s each on 4 vCPUs (AMD EPYC).", "r²SCAN single point with band energies, 5 runs (cell with vacuum): from 64 s (48 atoms, 20 k-points, bands at 16 k-points) to 88 s (64 atoms, 15 k-points, bands at 14 k-points) on 16 vCPUs (AMD EPYC), summing to 6.1 min.", "r²SCAN single point with band energies, 2 runs (16 atoms, bands at 1 k-point): 19 s (54 k-points) and 23 s (64 k-points) on 4 vCPUs (AMD EPYC).", "HSE06 single point with band energies (16 atoms, 54 k-points, bands at 2 k-points): 46 s on 16 vCPUs (AMD EPYC).", "HSE06 single point, 5 runs (cell with vacuum): from 48 s (32 atoms, 9 k-points) to 2.5 min (48 atoms, 6 k-points) on 16 vCPUs (AMD EPYC), summing to 7.8 min.", "Together these used 15 vCPU-hours.", "These runs were for 6 cuts of its faces together."]}}